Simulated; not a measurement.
{"property": "capture of carriers at a defect's level", "host": "rhombohedral LaAlO₃", "formula": "LaAlO3", "space_group": "R-3c", "defect": "Zn on a site of Al", "symbol": "Zn_Al", "level": "(+1/0)", "series": ["Capture at the levels of Zn_Al in rhombohedral LaAlO₃", "Capture at the (+1/0) level of Zn_Al in rhombohedral LaAlO₃, alone and with a neighbouring defect", "Capture at the (+1/0) level of defects on a site of Al in rhombohedral LaAlO₃", "Capture at the (+1/0) level of Zn on a cation's site, in several hosts"], "method": "Every value is calculated by DFT, and not measured, in our plane-wave PAW DFT code. Each is under its method's name: the screened hybrid HSE06; DD-r²SCAN, which is r²SCAN with a share of 1/ε∞ = 0.226 of unscreened exact exchange; the middle-range hybrid HISS; or plain r²SCAN, whose gap is too narrow. The cell has 160 sites, on r²SCAN's lattice, with one mean-value k-point and smooth cutoffs centred on 510 eV (HSE06 and HISS) and 540 eV (DD-r²SCAN and r²SCAN). Each charge's start came from a search of many sites, shapes and spins in r²SCAN and HSE06. HSE06 relaxed those starts. To find two states that a downhill path joins, one charge's structure is then given the other charge and relaxed. Each method relaxed both states at those spins, and followed each along the line through the minima, with closed shells kept unpolarised. Lower electronic states were searched for at both minima's structures, and not at the other points. The points take a looser SCF tolerance than the default, which moved a test's energy by under 0.2 meV. Where the carrier leaves its orbital on the defect, the difference of the two curves is extended as a straight line. Levels have Kumagai and Oba's correction (Phys. Rev. B 89, 195205), and count from that method's own band edges. The ions beyond the cell are added, as a second vibration that a point charge displaces, to the relaxation energies, Huang–Rhys factors, light, barriers and cross-sections. Cross-sections follow Alkauskas, Yan and Van de Walle (Phys. Rev. B 90, 075202), on each method's anharmonic curves. All take HSE06's electron–phonon coupling with the bands within 26 meV of the edge, uncorrected for the cell's charge, and a point charge's Sommerfeld factor at HSE06's harmonic mean mass. That analysis is by our own code. There is no spin–orbit coupling, dispersion term, vibrational entropy or narrowing of the gap by vibrations.", "lab_check": {"result": "This kind missed most of the marks that were set before it was compared with measurements. Only its levels passed. The figures are HSE06's, mostly for Si, Ge and GaN, and no gate oxide or silicon nitride was checked.", "levels": "Passed in HSE06 and DD-r²SCAN, and missed in the other two. 55 of 57 were found, and missed by 0.13 eV on average (10% of the gap), and by up to 0.67. DD-r²SCAN's missed by 0.13, HISS's by 0.18 and r²SCAN's by 0.28. Differences within a host missed by 0.14 eV, which is 90% of their mean size, though those over 0.2 eV had the right sign in 93% of pairs. The only three in oxides (Ga₂O₃ and ZnO) were all about 0.4 eV too shallow (34 to 71% of their depth). HSE06's gaps of GaN and AlN are 8% too narrow, and the other hybrids' 5 to 16% too wide. Oxides' gaps may be further off.", "relaxation_energies": "Missed. 20 were too large by 0.17 eV on average (53% of the measured mean), as an offset and not a factor, and the other hybrids' were larger still. In GaN about 0.07 eV of that comes from how the measured ones are defined. Changes within a host were good to 28%, and those over 0.1 eV had the right sign in 96% of pairs. Ten phonon energies were 37% too low, largely as they leave out the ions beyond the cell.", "light": "Missed. All 16 energies were too low, by 0.45 eV on average (17%; DD-r²SCAN's missed by 12% and HISS's by 11%) and by up to 1.3 in ZnO, though changes over 0.2 eV within a host all had the right sign. Ten widths in GaN were within 11% on average, but their order was unreliable.", "cross_sections": "Missed badly. 30 of 44 got a value. The 16 that release under three times their relaxation energy were off by a median factor of 10, and by up to 10⁵. The other 14 were off by a median factor of about 6,000, and by up to 10¹⁰ or more, nearly all too low, as were all 7 at attractive centres.", "barriers": "Missed. The cross-sections' own had a value for only 11, which missed by 0.02 eV on average, or as much as their size. Of the 16 classical barriers on the curves, 8 were under 0.1 eV, and the rest were 0.12 to 2.3 eV. So a high barrier or a small cross-section here doesn't show that the real capture is slow."}, "known_error": "A random sample, of 69 levels of 25 defects, was repeated in HSE06 in a cell about twice as large, at one k-point. In gaps over 2 eV the levels moved by 0.3% of the gap on average, the relaxation energies by 1.5% of their mean and the barriers by 5% of theirs. In narrower gaps those were 1.3%, 7% and 27%, the last mostly in a few cases. Cross-sections typically moved under twofold, but at worst by over 10⁵ (in Ge). By the later, fuller set of those repeats, about one in nine distances between the minima, and one in seven Huang–Rhys factors, moved by 10% or more. Searching 26 crossings in all coordinates changed their barriers by about 20% of their mean, and lowered 5 by over 0.1 eV. In a small cell, VASP's HSE06 repeated 172 sums of the two relaxation energies to 0.3% of their mean in the wider gaps, and to 0.5% in the narrower. In one more it ended in another electronic state, and was 55% higher. A barrier that rests on an extended curve is rough. Searching 47 defects again, with three times the random moves, found a state that was over 0.1 eV lower at 5 of their 154 stable charges (3%), all in oxides.", "definitions": "Q is the mass-weighted distance along the straight line from the higher charge's minimum (x = 0) to the lower's (x = 1). A charge's relaxation energy is its energy at the other's structure above its own minimum. Its phonon energy is from the cell's curvature along Q about that minimum, and its Huang–Rhys factor counts the phonons in its relaxation. A barrier on the curves is the least classical energy at which the two states meet, with the carrier at its band's edge. Tunnelling or a crossing off the line can make a real activation energy far lower, and a repulsive centre's field adds to it. Marcus's is (released − λ)²/4λ, for the mean relaxation energy λ, where the two are within twofold. A capture is inverted if it releases more than the final charge's relaxation energy. Light's energies are vertical ones, between the level and that band's edge. They're given where they lie in the gap and both charges keep the carrier on the defect, and don't show that it glows. A width is at half height, for a Gaussian. It takes one vibration along the line for all those in the cell, and so is narrower than they would give wherever soft and stiff ones both take part. A cross-section is for direct capture by many phonons alone, into one final structure, and is the coefficient over √(3kT/m), with the density-of-states mass. It leaves out capture through excited or hydrogen-like states, other vibrations, Auger capture and light, so a real one can be far larger. The carrier is taken to be in its band, though many oxides trap holes by themselves. A host's atom between the sites, with an empty site beside it, has sometimes just swung aside by about 1 Å, with its bonds whole. A small v is a vacancy.", "notes_with_values_in_HSE06_unless_they_name_another_method": ["Some of these results are doubtful; see the notes after them."], "band_gap_eV": {"HSE06": 5.47, "DD-r²SCAN": 6.24, "HISS": 6.16, "r²SCAN": 4.39}, "level_above_valence_band_eV": {"HSE06": 0.37, "DD-r²SCAN": 0.74, "HISS": 0.58, "r²SCAN": 0.08}, "distance_between_the_minima_u½Å": {"HSE06": 1.92, "DD-r²SCAN": 1.69, "HISS": 1.85, "r²SCAN": 1.28}, "longest_move_of_an_atom_Å": {"HSE06": 0.09, "DD-r²SCAN": 0.09, "HISS": 0.11, "r²SCAN": 0.05}, "part_of_each_relaxation_energy_from_ions_beyond_the_cell_eV": 0.33, "states": [{"charge": 1, "net_spin_μB": 2, "structure_in_HSE06": "One Zn lies on a 6-fold site of Al, with 6 O at 1.95 to 2.14 Å.", "relaxation_is_a_rough_one_from_an_extended_curve_in": "HSE06", "relaxation_energy_eV": {"HSE06": 0.6, "DD-r²SCAN": 0.66, "HISS": 0.73, "r²SCAN": 0.42}, "phonon_energy_meV": {"HSE06": 26, "DD-r²SCAN": 33, "HISS": 33, "r²SCAN": 23}, "Huang_Rhys_factor": {"HSE06": 15.0, "DD-r²SCAN": 14.0, "HISS": 16.0, "r²SCAN": 8.4}}, {"charge": 0, "net_spin_μB": 1, "structure_in_HSE06": "One Zn lies on a 6-fold site of Al, with 6 O at 2.00 to 2.10 Å.", "relaxation_energy_eV": {"HSE06": 0.72, "DD-r²SCAN": 0.8, "HISS": 0.89, "r²SCAN": 0.46}, "phonon_energy_meV": {"HSE06": 30, "DD-r²SCAN": 37, "HISS": 37, "r²SCAN": 28}, "Huang_Rhys_factor": {"HSE06": 17.0, "DD-r²SCAN": 17.0, "HISS": 19.0, "r²SCAN": 8.8}}], "electron_capture": {"reaction": "Zn_Al(+1) + e⁻ → Zn_Al(0)", "centre": "attractive", "energy_released_eV": {"HSE06": 5.1, "DD-r²SCAN": 5.51, "HISS": 5.58, "r²SCAN": 4.31}, "barrier_rests_on_an_extended_curve_in": "HSE06, DD-r²SCAN, HISS and r²SCAN", "barrier_on_the_curves_eV": {"HSE06": "over 2.5", "DD-r²SCAN": "over 2.5", "HISS": "over 2.5", "r²SCAN": "over 2.5"}, "Marcus's_barrier_eV": {"HSE06": "over 2.5", "DD-r²SCAN": "over 2.5", "HISS": "over 2.5", "r²SCAN": "over 2.5"}, "emitted_light_eV": {"HSE06": 4.37, "DD-r²SCAN": 4.7, "HISS": 4.69, "r²SCAN": 3.85}, "its_width_at_0_K_eV": {"HSE06": 0.46, "DD-r²SCAN": 0.5, "HISS": 0.52}, "absorbed_light_that_frees_the_carrier_eV": {"DD-r²SCAN": 6.16}, "doubts_on_the_cross_section": "In HSE06 the capture releases over three times its relaxation energy, where one vibration gives far too little, and other routes usually take over. An attractive centre often captures much faster through its hydrogen-like states.", "direct_multiphonon_cross_section_at_300_K_cm²": {"HSE06": "under 1e-24", "DD-r²SCAN": "under 1e-24", "HISS": "under 1e-24"}, "in_HSE06": {"coupling_eV_per_u½Å": 0.0079, "coupling_taken_at": "Zn_Al(+1)", "Sommerfeld_factor_at_300_K": 4.6}}, "hole_capture": {"reaction": "Zn_Al(0) + h⁺ → Zn_Al(+1)", "centre": "neutral", "energy_released_eV": {"HSE06": 0.37, "DD-r²SCAN": 0.74, "HISS": 0.58, "r²SCAN": 0.08}, "barrier_rests_on_an_extended_curve_in": "HSE06 and DD-r²SCAN", "barrier_on_the_curves_eV": {"HSE06": 0.02, "DD-r²SCAN": 0.0, "HISS": 0.01, "r²SCAN": 0.07}, "Marcus's_barrier_eV": {"HSE06": 0.03, "DD-r²SCAN": 0.0, "HISS": 0.02, "r²SCAN": 0.07}, "emitted_light_eV": {"DD-r²SCAN": 0.08}, "absorbed_light_that_frees_the_carrier_eV": {"HSE06": 1.09, "DD-r²SCAN": 1.54, "HISS": 1.47, "r²SCAN": 0.54}, "direct_multiphonon_cross_section_at_300_K_cm²": {"HSE06": 1.5e-15, "DD-r²SCAN": 2.6e-15, "HISS": 2.3e-15}, "its_range_among_the_hybrids_in_decades": 0.2, "in_HSE06": {"coupling_eV_per_u½Å": 0.014, "coupling_taken_at": "Zn_Al(+1)", "Sommerfeld_factor_at_300_K": 1.0, "coefficient_at_300_K_cm³_per_s": 1.1e-08, "cross_section_cm²": {"150 K": 2.2e-15, "450 K": 1.2e-15}, "its_activation_energy_near_300_K_eV": -0.01}}, "agreement_between_methods": {"the_level_lies": {"in the gap's lower half": "HSE06, DD-r²SCAN, HISS and r²SCAN"}, "the_lower_barrier_on_the_curves_is": {"the hole's": "HSE06, DD-r²SCAN, HISS and r²SCAN"}, "the_electron's_capture_is": {"inverted": "HSE06, DD-r²SCAN, HISS and r²SCAN"}, "the_hole's_capture_is": {"not inverted": "HSE06, HISS and r²SCAN", "inverted": "DD-r²SCAN"}, "range_of_λ_among_the_hybrids_as_percent_of_its_mean": 20}, "atoms_in_HSE06": {"orbital_that_takes_the_carrier": "By Löwdin's projections at x = 0.5 and one k-point, which can make like atoms differ, it has 15% on O3 (mostly p), 13% on O2 (mostly p), 13% on O4 (mostly p), 12% on O1 (mostly p) and 11% on Zn1 (mostly d), and 8% on the half of the atoms that is furthest from the defect.", "bonds_and_near_distances_that_change_most_Å_from_+1_to_0": ["La2–O2 2.779 → 2.675", "Al2–O3 1.949 → 1.865", "La3–O1 2.690 → 2.616", "O3–La1 2.820 → 2.747", "La2–O8 2.649 → 2.721", "Al1–O2 1.916 → 1.847"], "columns": "atom | place at x = 0, in Å from the defect's middle | move to x = 1, in Å | moments at x = 0 and 1, in μB | Bader charges likewise", "nearest_atoms": ["Zn1 | 0.00 0.00 0.00 | -0.01 -0.01 0.00 | 0.19 0.05 | 1.48 1.40", "O1 | -1.30 0.96 -1.10 | -0.06 0.03 0.00 | 0.16 0.03 | -1.39 -1.49", "O2 | 1.19 -1.02 1.17 | 0.08 -0.04 -0.02 | 0.17 0.02 | -1.38 -1.49", "O3 | -0.34 -1.64 -1.00 | 0.00 -0.03 -0.08 | 0.21 0.03 | -1.35 -1.48", "O4 | 0.25 1.61 1.07 | 0.00 0.03 0.06 | 0.15 0.01 | -1.39 -1.50", "O5 | 1.52 0.55 -1.19 | -0.03 0.03 0.00 | 0.01 0.01 | -1.50 -1.50", "O6 | -1.59 -0.48 1.35 | 0.04 -0.02 -0.02 | 0.44 0.44 | -1.18 -1.19", "La1 | -0.01 0.00 -3.27 | -0.01 -0.01 0.03 | 0.00 0.00 | 2.20 2.19", "La2 | 2.69 -1.57 -1.10 | -0.03 0.01 0.02 | 0.00 0.00 | 2.20 2.19", "La3 | -2.75 1.63 1.06 | 0.03 -0.01 -0.02 | 0.00 0.00 | 2.20 2.20", "Al1 | 2.70 -1.59 2.21 | -0.01 0.00 0.00 | 0.01 0.00 | 2.59 2.59", "Al2 | -0.02 -3.15 -2.20 | -0.02 0.01 0.01 | 0.01 0.00 | 2.59 2.59", "O7 | -1.44 -2.49 -3.27 | 0.00 -0.04 -0.06 | 0.02 0.00 | -1.58 -1.59", "O8 | 3.92 -2.48 -3.27 | 0.01 -0.02 -0.03 | 0.00 0.00 | -1.59 -1.60"]}, "curves_in_HSE06": {"columns": "x | Q in u½Å | the cell's energy in eV above its own minimum, of Zn_Al(+1) | of Zn_Al(0). Brackets mark a point that the curve leaves out, as one charge's electrons are changing their state there or before it, and a dash one that wasn't obtained.", "points": ["-2.79 | -5.34 | 2.611 | –", "-2.08 | -3.98 | 1.409 | –", "-1.39 | -2.65 | 0.611 | (2.122)", "-0.70 | -1.34 | 0.152 | 1.138", "0.00 | 0.00 | 0.000 | 0.396", "0.25 | 0.48 | 0.018 | 0.223", "0.50 | 0.96 | 0.070 | 0.099", "0.75 | 1.44 | 0.152 | 0.025", "1.00 | 1.92 | (0.258) | 0.000", "1.59 | 3.05 | (0.501) | 0.143", "2.21 | 4.23 | – | 0.605", "2.83 | 5.42 | – | 1.407", "3.47 | 6.65 | – | 2.610"]}, "host_crystal": {"primitive_cell_Å": ["-2.6844 1.5498 4.3704", "-2.6844 -1.5498 -4.3704", "0.0000 -3.0997 4.3704"], "supercell_matrix": [[-1, 1, -1], [-1, 1, 3], [3, 1, -1]], "nearest_image_Å": 13.1, "means_over_directions_in_r²SCAN": {"optical_permittivity": 4.42, "static_permittivity": 27.1, "mean_longitudinal_optical_phonon_meV": 78}, "masses_of_one_band_and_valley_in_HSE06": {"electron": {"density_of_states": 0.57, "harmonic_mean": 0.56}, "hole": {"density_of_states": 2.6, "harmonic_mean": 1.6}}}, "notes_on_the_results": {"notes_with_values_in_HSE06_unless_they_name_another_method": ["In r²SCAN an atom ended over 0.25 Å from its start, so the values are for another structure than HSE06's.", "In r²SCAN the carrier changes its orbital on the defect between the minima. The curves keep to one orbital, so barriers beyond that change are less sure."]}, "run_times": ["HSE06 relaxation and search for lower electronic states in our DFT code, 3 runs (160 atoms): 31 to 35 s each on one H100.", "HSE06 in our DFT code: both charges' relaxations, the points of both curves, and the searches for lower electronic states (160 atoms): 214 s on one H100.", "HSE06 relaxation of the perfect supercell, and band edges in the primitive cell, in our DFT code (160 atoms): 13 s on one H100.", "HSE06 electron–phonon couplings with the band edges in our DFT code (160 atoms): 7,030 s on 32 vCPUs (AMD EPYC 9755).", "DD-r²SCAN in our DFT code: both charges' relaxations, the points of both curves, and the searches for lower electronic states (160 atoms): 268 s on one H100.", "DD-r²SCAN relaxation of the perfect supercell, and band edges in the primitive cell, in our DFT code (160 atoms): 14 s on one H100.", "HISS in our DFT code: both charges' relaxations, the points of both curves, and the searches for lower electronic states (160 atoms): 279 s on one H100.", "HISS relaxation of the perfect supercell, and band edges in the primitive cell, in our DFT code (160 atoms): 25 s on one H100.", "r²SCAN in our DFT code: both charges' relaxations, the points of both curves, and the searches for lower electronic states (160 atoms): 1,508 s on 32 vCPUs (AMD EPYC 9755).", "r²SCAN relaxation of the perfect supercell, and band edges in the primitive cell, in our DFT code (160 atoms): 40 s on 32 vCPUs (Intel Xeon)."]}